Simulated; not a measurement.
{"series": "Atoms on a site of Pt, beside a vacancy on a site of S, in monolayer PtS₂", "what_changes": "what is put in", "about": "These values are gathered from the members' own records, and the series may have further members that aren't given here. A pair of members is compared in the methods that have both. The methods disagree on it if two put it in opposite orders, each by more than any stated margin, and it's otherwise too close to tell if one is within that margin. Signs are counted likewise. A percentage is null where the mean size is within the margin. Agreement between methods doesn't show that they're right.", "quantities": [{"quantity": "the neutral defect's formation energy, with every element from its own phase, in eV", "methods_and_checks": ["Plane-wave DFT, of single defects or pairs in free-standing monolayers, in cells of 72 to 252 sites at Γ, with no spin–orbit coupling. Each charge's lowest shape and spin was searched for, and charged cells are corrected to a lone defect. HSE06, r²SCAN+rVV10 and rev-vdW-DF2 are relaxed on their own lattices. The screened hybrid, whose exact exchange follows the sheet's screening, is a single point on HSE06's structure. X_Y is X on a site of Y, v a vacancy, ad an adatom and i an interstitial. The levels missed their lab check, by about 15% of the gap against 12 that were measured on substrates, and ordered those no better than chance. HSE06's type of doping was right in 24 of 26 cases. No formation energy was checked against a measurement."], "members": [{"member": "v_Pt–v_S", "note": "Its reservoir is a metal that HSE06 suits poorly.", "HSE06": 5.19, "r²SCAN+rVV10": 5.13, "rev-vdW-DF2": 4.64}, {"member": "Co_Pt–v_S", "note": "Its reservoir is a metal that HSE06 suits poorly.", "HSE06": 2.3, "r²SCAN+rVV10": 2.4, "rev-vdW-DF2": 2.18}, {"member": "Ni_Pt–v_S", "note": "Its reservoir is a metal that HSE06 suits poorly.", "HSE06": 2.32, "r²SCAN+rVV10": 2.24, "rev-vdW-DF2": 2.06}, {"member": "Rh_Pt–v_S", "note": "Its reservoir is a metal that HSE06 suits poorly.", "HSE06": 1.83, "r²SCAN+rVV10": 2.11, "rev-vdW-DF2": 2.02}, {"member": "Pd_Pt–v_S", "note": "Its reservoir is a metal that HSE06 suits poorly.", "HSE06": 2.49, "r²SCAN+rVV10": 2.35, "rev-vdW-DF2": 2.11}, {"member": "Ag_Pt–v_S", "note": "Its reservoir is a metal that HSE06 suits poorly.", "HSE06": 4.36, "r²SCAN+rVV10": 3.87, "rev-vdW-DF2": 3.54}, {"member": "Ir_Pt–v_S", "note": "Its reservoir is a metal that HSE06 suits poorly.", "HSE06": 2.33, "r²SCAN+rVV10": 2.51, "rev-vdW-DF2": 2.37}], "agreement": {"margin": 0.1, "all methods": {"on_each_member's_sign": {"agree": 7, "disagree": 0}, "on_each_pair's_order": {"agree": 13, "disagree": 1, "too_close_to_tell": 7}}, "r²SCAN+rVV10 against HSE06": {"on_each_member's_sign": {"agree": 7, "disagree": 0}, "on_each_pair's_order": {"agree": 16, "disagree": 1, "too_close_to_tell": 4}, "mean_difference": -0.03, "mean_absolute_difference_as_percent_of_the_mean_size": 6.4, "mean_absolute_difference_in_changes_between_members_as_percent_of_their_mean_size": 21.8}, "rev-vdW-DF2 against HSE06": {"on_each_member's_sign": {"agree": 7, "disagree": 0}, "on_each_pair's_order": {"agree": 13, "disagree": 1, "too_close_to_tell": 7}, "mean_difference": -0.271, "mean_absolute_difference_as_percent_of_the_mean_size": 11.3, "mean_absolute_difference_in_changes_between_members_as_percent_of_their_mean_size": 31.1}}}, {"quantity": "the (+1/0) level, in eV above the middle of each method's own gap", "methods_and_checks": ["Plane-wave DFT, of single defects or pairs in free-standing monolayers, in cells of 72 to 252 sites at Γ, with no spin–orbit coupling. Each charge's lowest shape and spin was searched for, and charged cells are corrected to a lone defect. HSE06, r²SCAN+rVV10 and rev-vdW-DF2 are relaxed on their own lattices. The screened hybrid, whose exact exchange follows the sheet's screening, is a single point on HSE06's structure. X_Y is X on a site of Y, v a vacancy, ad an adatom and i an interstitial. The levels missed their lab check, by about 15% of the gap against 12 that were measured on substrates, and ordered those no better than chance. HSE06's type of doping was right in 24 of 26 cases. No formation energy was checked against a measurement."], "members": [{"member": "v_Pt–v_S", "note": "HSE06's gap is 2.69 eV.", "HSE06": -0.76, "screened hybrid": -0.74, "r²SCAN+rVV10": -0.62, "rev-vdW-DF2": -0.6}, {"member": "Co_Pt–v_S", "note": "HSE06's gap is 2.69 eV.", "HSE06": -0.86, "screened hybrid": -0.88, "r²SCAN+rVV10": -0.88, "rev-vdW-DF2": -0.88}, {"member": "Ni_Pt–v_S", "note": "HSE06's gap is 2.69 eV.", "HSE06": -0.86, "screened hybrid": -0.88, "r²SCAN+rVV10": -0.83, "rev-vdW-DF2": -0.82}, {"member": "Rh_Pt–v_S", "note": "HSE06's gap is 2.69 eV.", "HSE06": -0.88, "screened hybrid": -0.91, "r²SCAN+rVV10": -0.91, "rev-vdW-DF2": -0.83}, {"member": "Pd_Pt–v_S", "note": "HSE06's gap is 2.69 eV.", "HSE06": -0.81, "screened hybrid": -0.85, "r²SCAN+rVV10": -0.88, "rev-vdW-DF2": -0.85}, {"member": "Ag_Pt–v_S", "note": "HSE06's gap is 2.69 eV.", "HSE06": -0.67, "screened hybrid": -0.66, "r²SCAN+rVV10": -0.64, "rev-vdW-DF2": -0.58}, {"member": "Ir_Pt–v_S", "note": "HSE06's gap is 2.69 eV.", "HSE06": -0.92, "screened hybrid": -0.94, "r²SCAN+rVV10": -0.91, "rev-vdW-DF2": -0.8}], "agreement": {"margin": 0.1, "all methods": {"on_each_member's_sign": {"agree": 7, "disagree": 0}, "on_each_pair's_order": {"agree": 7, "disagree": 0, "too_close_to_tell": 14}}, "screened hybrid against HSE06": {"on_each_member's_sign": {"agree": 7, "disagree": 0}, "on_each_pair's_order": {"agree": 7, "disagree": 0, "too_close_to_tell": 14}, "mean_difference": -0.0143, "mean_absolute_difference_as_percent_of_the_mean_size": 2.8, "mean_absolute_difference_in_changes_between_members_as_percent_of_their_mean_size": null}, "r²SCAN+rVV10 against HSE06": {"on_each_member's_sign": {"agree": 7, "disagree": 0}, "on_each_pair's_order": {"agree": 7, "disagree": 0, "too_close_to_tell": 14}, "mean_difference": 0.0129, "mean_absolute_difference_as_percent_of_the_mean_size": 5.7, "mean_absolute_difference_in_changes_between_members_as_percent_of_their_mean_size": null}, "rev-vdW-DF2 against HSE06": {"on_each_member's_sign": {"agree": 7, "disagree": 0}, "on_each_pair's_order": {"agree": 7, "disagree": 0, "too_close_to_tell": 14}, "mean_difference": 0.0571, "mean_absolute_difference_as_percent_of_the_mean_size": 9.0, "mean_absolute_difference_in_changes_between_members_as_percent_of_their_mean_size": null}}}, {"quantity": "the (0/-1) level, in eV above the middle of each method's own gap", "methods_and_checks": ["Plane-wave DFT, of single defects or pairs in free-standing monolayers, in cells of 72 to 252 sites at Γ, with no spin–orbit coupling. Each charge's lowest shape and spin was searched for, and charged cells are corrected to a lone defect. HSE06, r²SCAN+rVV10 and rev-vdW-DF2 are relaxed on their own lattices. The screened hybrid, whose exact exchange follows the sheet's screening, is a single point on HSE06's structure. X_Y is X on a site of Y, v a vacancy, ad an adatom and i an interstitial. The levels missed their lab check, by about 15% of the gap against 12 that were measured on substrates, and ordered those no better than chance. HSE06's type of doping was right in 24 of 26 cases. No formation energy was checked against a measurement."], "members": [{"member": "v_Pt–v_S", "note": "HSE06's gap is 2.69 eV. At the charge -1, r²SCAN+rVV10 has another shape or spin than HSE06, and rev-vdW-DF2 starts from that.", "HSE06": 0.66, "screened hybrid": 0.68, "r²SCAN+rVV10": 0.6, "rev-vdW-DF2": 0.66}, {"member": "Co_Pt–v_S", "note": "HSE06's gap is 2.69 eV. At the charge -1, r²SCAN+rVV10 has another shape or spin than HSE06, and rev-vdW-DF2 starts from that.", "HSE06": 0.32, "screened hybrid": 0.35, "r²SCAN+rVV10": 0.2, "rev-vdW-DF2": 0.2}, {"member": "Ni_Pt–v_S", "note": "HSE06's gap is 2.69 eV.", "HSE06": 0.32, "screened hybrid": 0.35, "r²SCAN+rVV10": 0.42, "rev-vdW-DF2": 0.56}, {"member": "Rh_Pt–v_S", "note": "HSE06's gap is 2.69 eV.", "HSE06": 0.24, "screened hybrid": 0.2, "r²SCAN+rVV10": 0.17, "rev-vdW-DF2": 0.17}, {"member": "Pd_Pt–v_S", "note": "HSE06's gap is 2.69 eV.", "HSE06": 0.54, "screened hybrid": 0.59, "r²SCAN+rVV10": 0.69, "rev-vdW-DF2": 0.74}, {"member": "Ag_Pt–v_S", "note": "HSE06's gap is 2.69 eV.", "HSE06": 0.28, "screened hybrid": 0.3, "r²SCAN+rVV10": 0.39, "rev-vdW-DF2": 0.43}, {"member": "Ir_Pt–v_S", "note": "HSE06's gap is 2.69 eV.", "HSE06": 0.21, "screened hybrid": 0.18, "r²SCAN+rVV10": 0.15, "rev-vdW-DF2": 0.17}], "agreement": {"margin": 0.1, "all methods": {"on_each_member's_sign": {"agree": 7, "disagree": 0}, "on_each_pair's_order": {"agree": 10, "disagree": 0, "too_close_to_tell": 11}}, "screened hybrid against HSE06": {"on_each_member's_sign": {"agree": 7, "disagree": 0}, "on_each_pair's_order": {"agree": 12, "disagree": 0, "too_close_to_tell": 9}, "mean_difference": 0.0114, "mean_absolute_difference_as_percent_of_the_mean_size": 8.6, "mean_absolute_difference_in_changes_between_members_as_percent_of_their_mean_size": 20.1}, "r²SCAN+rVV10 against HSE06": {"on_each_member's_sign": {"agree": 7, "disagree": 0}, "on_each_pair's_order": {"agree": 11, "disagree": 0, "too_close_to_tell": 10}, "mean_difference": 0.00714, "mean_absolute_difference_as_percent_of_the_mean_size": 26.1, "mean_absolute_difference_in_changes_between_members_as_percent_of_their_mean_size": 66.8}, "rev-vdW-DF2 against HSE06": {"on_each_member's_sign": {"agree": 7, "disagree": 0}, "on_each_pair's_order": {"agree": 10, "disagree": 0, "too_close_to_tell": 11}, "mean_difference": 0.0514, "mean_absolute_difference_as_percent_of_the_mean_size": 31.9, "mean_absolute_difference_in_changes_between_members_as_percent_of_their_mean_size": 91.0}}}]}